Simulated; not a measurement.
{"formula": "Ti2CoB2", "space_group": "Cmmm", "property": "magnetic ground state among collinear orders", "method": {"name": "r²SCAN", "program": "dft", "known_error": "On metals of V to Ni other than oxides and halides in our tests, it told rightly whether a magnet has a net moment or is an antiferromagnet in 82 of 96, made strong magnets' net moments 14% too large on average, and gave moments to 13 of 22 that have no magnetic order. Its competing phases and elements may have used any of our builds. Put on one zero, their energies agreed within 0.13 meV per atom in nine of ten, but about one magnetic run in fifty ended in another state."}, "notes": ["The moments are spins alone, and a site's is that within a sphere whose radius is about 0.4 of its atom's shortest bond.", "The polarisation is averaged over about 0.1 eV.", "Moments that are too large can reverse the polarisation's sign, as they do in iron.", "r²SCAN puts the magnetic metals Cr, Fe and Co too low in energy beside many of their compounds, so one that has been made can seem unstable, most of all where that element is among its competing phases.", "In our tests r²SCAN made most magnetic metals' net moments too large, a few by over half. A weak moment can be several times too large, and even a large one may not be real."], "caution": "Some of these results are doubtful; see the notes after them.", "structure": {"cell": {"a": 3.009, "b": 10.887, "c": 3.195}, "sites": [["Ti", "4i", 0, 0.1355, 0], ["Co", "2c", 0.5, 0, 0.5], ["B", "4j", 0, 0.2926, 0.5]], "relaxed_in": "r²SCAN", "starting_structure": "a calculated one from the Open Quantum Materials Database"}, "values": {"magnetic_order": "ferromagnetic", "kind_of_order_is_decided_in_this_method": true, "net_moment_μB_per_formula_unit": 1.09, "magnetisation_T": 0.24, "site_moments_μB": {"Ti": -0.04, "Co": 1.36}, "spin_polarisation_at_fermi_level_percent": 52, "list_of_orders": [{"order": "parallel spins", "energy_meV_per_magnetic_atom": 0}, {"order": "spins opposed in none of the Co–Co pairs at 3.01 Å, none at 3.19 Å and all at 5.65 Å", "energy_meV_per_magnetic_atom": 9.8}, {"order": "spins opposed in none of the Co–Co pairs at 3.01 Å, half at 3.19 Å and none at 5.65 Å", "energy_meV_per_magnetic_atom": 14.6}, {"order": "spins opposed in none of the Co–Co pairs at 3.01 Å, all at 3.19 Å and none at 5.65 Å", "energy_meV_per_magnetic_atom": 70}, {"order": "spins opposed in all of the Co–Co pairs at 3.01 Å, none at 3.19 Å and half at 5.65 Å", "energy_meV_per_magnetic_atom": 86}]}, "ground_state": {"method": "r²SCAN", "program": "dft", "energy_above_hull_meV_per_atom": 25}, "notes_on_the_results": {"notes": ["By their coarse meshes of k-points, the list's energies can be several meV off.", "This is the lowest state found from nine collinear starts. The list's distances and energies, per Co, are from rougher runs with fewer k-points, on the structure relaxed from parallel spins. With the two compared states relaxed and with the full k-points, the best other state lies 10.8 meV per Co higher. The list leaves out further states, from +75 up."]}}